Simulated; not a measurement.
{"formula": "La2PtO2", "space_group": "I4/mmm", "property": "surface energy and band edges", "of": {"face": "(1 0 1)", "termination": "half a plane of Pt, with O at 0.95 Å beneath it as cut"}, "method": {"name": "r²SCAN on a slab", "program": "dft"}, "notes": ["The cut leaves half of one plane on each side, and a face that ends in a whole plane can have very different values.", "The cut breaks 15.1 La–Pt (3.40 Å), 7.5 La–La (3.79 Å) and 7.5 La–O (2.35 Å) bonds per nm², besides 7.5 La–La (3.96 Å) contacts, for the two new faces together.", "The slab is bare and stoichiometric. A learned potential (PET-OMat) chose its cut and starting positions, from which r²SCAN relaxed it.", "The values leave out spin–orbit coupling.", "The remaining notes are on the crystal's structure and ground state.", "In our tests on compounds of Rh, Ir, Pd, Pt or Au with oxygen or a halogen, the gap in r²SCAN was typically 30 to 50% narrower than HSE06's, which may itself be too wide.", "With spin–orbit coupling a gap in r²SCAN is usually too narrow, so it needn't be nearer the real one than the gap without."], "caution": "Some of these results are doubtful; see the notes after them.", "structure": {"cell": {"a": 3.958, "c": 12.81}, "sites": [["La", "4e", 0, 0, 0.3496], ["Pt", "2a", 0, 0, 0], ["O", "4d", 0, 0.5, 0.25]], "relaxed_in": "r²SCAN", "starting_structure": "a calculated one from the Alexandria database", "slab": {"atoms": 40, "thickness_A": 15.1, "surface_cell": {"a": 6.99, "b": 7.92, "gamma": 73.6}}}, "values": {"surface_energy_J_per_m2": null, "ionisation_energy_eV": null, "electron_affinity_eV": null}, "ground_state": {"method": "r²SCAN", "program": "dft", "energy_above_hull_meV_per_atom": 94, "magnetic_order": "none"}, "notes_on_the_results": {"notes": ["More than 3.5 Å below the face, neighbouring atoms move 2.4 Å against each other as the slab relaxes, so it may no longer be a piece of this crystal. So its figures are unreliable, and none is given as a value."], "on_the_method": {"known_error": "None applies, since it gives no value."}}, "run_times": {"this_property": ["The learned potential PET-OMat, first guess at the structure, which DFT may not use (5 atoms): 7 s on 4 vCPUs (AMD EPYC).", "The learned potential PET-OMat, screening and relaxations of candidate slabs, 3 runs (at most 128 atoms): from 33 s (1 face) to 4.6 min (12 faces) on 16 vCPUs (AMD EPYC), summing to 6.4 min.", "r²SCAN relaxation in a fixed cell, 7 runs (cell with vacuum): from 8 s (20 atoms, 15 k-points, 5 steps) to 47 s (40 atoms, 9 k-points, 16 steps) on 16 vCPUs, summing to 2.5 min.", "r²SCAN single point, 6 runs (cell with vacuum): from 8 s (30 atoms, 18 k-points) to 47 s (35 atoms, 18 k-points) on 16 vCPUs, summing to 2.8 min.", "r²SCAN single point, 8 runs: from 13 s (5 atoms, 162 k-points) to 50 s (20 atoms, 15 k-points, cell with vacuum) on 4 vCPUs (Intel Xeon), summing to 4.6 min.", "r²SCAN single point with band energies, 3 runs (cell with vacuum): from 45 s (30 atoms, 18 k-points, bands at 26 k-points) to 2.0 min (30 atoms, 64 k-points, bands at 32 k-points) on 16 vCPUs (Intel Xeon), summing to 3.9 min.", "r²SCAN single point with band energies, 2 runs (5 atoms, bands at 1 k-point): 7 s (64 k-points) and 13 s (147 k-points) on 4 vCPUs (Intel Xeon).", "HSE06 single point with band energies (5 atoms, 147 k-points, bands at 3 k-points): 17 s on 16 vCPUs (Intel Xeon).", "HSE06 single point, 3 runs (cell with vacuum): from 32 s (20 atoms, 15 k-points) to 69 s (20 atoms, 8 k-points) on 16 vCPUs, summing to 2.4 min.", "Together these used 5.2 vCPU-hours.", "These runs were for 4 cuts of its faces together."]}}